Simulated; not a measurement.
{"formula": "Na2PbAt4", "space_group": "Cmmm", "property": "refractive index and optical absorption", "method": {"name": "r²SCAN with spin–orbit coupling, by independent particles, with the shift that would give HSE06's gap without the coupling, and without excitons, local fields or phonons", "program": "dft", "known_error": "In our tests it missed 15 measured gaps of compounds of Tl, Pb or Bi by 0.4 eV on average, mostly too low, and eight refractive indices were 4% too high."}, "notes": ["Each transition is smeared by 0.1 eV, which limits how well an onset is placed.", "In our tests on five halides of Tl or Pb, HSE06's gap with the coupling was 0.4 to 1.0 eV narrower than the measured one.", "The remaining notes are on the crystal's structure and ground state.", "Nearly all the compounds of At from which the hull is built are copies of like elements' compounds, so a missing competing phase is likelier than usual.", "Spin–orbit coupling, left out unless a result names it, is strong in At. In our r²SCAN tests it raised four astatides' formation energies by 0.2 eV per At atom, lowered KAtF₄'s by as much, and narrowed the astatides' gaps by up to 0.9 eV.", "The gap in r²SCAN+rVV10 is typically 20 to 30% too narrow, by our tests.", "With spin–orbit coupling a gap in r²SCAN+rVV10 is usually too narrow, so it needn't be nearer the real one than the gap without."], "caution": "Some of these results are doubtful; see the notes after them.", "structure": {"cell": {"a": 9.218, "b": 13.107, "c": 4.636}, "sites": [["Na", "4e", 0.25, 0.25, 0], ["Pb", "2c", 0.5, 0, 0.5], ["At", "4g", 0.2416, 0, 0], ["At", "4j", 0, 0.2467, 0.5]], "relaxed_in": "r²SCAN+rVV10", "starting_structure": "a guess, made by putting other elements into another crystal's structure, with its cell estimated from like compounds, by learned potentials and a fit to DFT's volumes"}, "values": {"refractive_index_at_long_wavelengths": 2.47, "electronic_permittivity": 6.12, "refractive_index_at_589_nm": 3.23, "refractive_index_at_589_nm_by_polarisation": {"along a": 2.98, "along b": 2.93, "along c": 3.71}, "birefringence_at_long_wavelengths": 0.096, "birefringence_at_589_nm": 0.779, "abbe_number": null, "onset_of_direct_absorption_at_1_per_μm_eV": 2.1, "onset_above_band_gap_eV": 0.04, "onset_of_direct_absorption_at_10_per_μm_eV": 2.21, "direct_absorption_at_589_nm_per_μm": 3.3, "efficiency_of_an_ideal_solar_cell_0.5_μm_thick_by_direct_absorption_percent": 20.1}, "ground_state": {"method": "r²SCAN+rVV10", "program": "dft", "energy_above_hull_meV_per_atom": 4, "magnetic_order": "none"}, "notes_on_the_results": {"notes": ["Every transition is moved up by 0.27 eV, which without the coupling would make the least direct gap 3.10 eV, as in HSE06. The coupling narrows r²SCAN's least direct gap by 1.00 eV, to 1.83 eV, which the shift makes 2.10 eV. It narrows r²SCAN's band gap by 0.86 eV, and the same change turns the 2.93 eV in HSE06 into 2.07 eV.", "The absorption at 589 nm is rough: near that height above the edge, a sum on this k-mesh without the coupling is up to 80% off the converged absorption. The absorption that is given below without the coupling is the converged one.", "The polarisations' onsets lie close together: their spread, from where one reaches 1 per μm to where all do, is 0.04 eV.", "Up to 9 eV, the mean ε₂, smoothed by 0.1 eV, has peaks of 6.6 at 3.2 eV, 6.8 at 4.0 eV and 5.3 at 7.4 eV.", "Light of 589 nm lies above the direct gap, so the index there is the real part of a complex one, which we haven't tested and which can change fast with the wavelength. The mean index rises by 0.0931 from 656 to 486 nm, for an Abbe number of 24.0, which doesn't count, since the crystal absorbs at or near those wavelengths.", "Sunlight (AM1.5G) offers 13.2 mA/cm² above the band gap of 2.07 eV, of which a film 500 nm thick on a mirror, with no reflection at its front, absorbs 12.4. With only the radiative loss of a perfect absorber with that gap, a film's efficiency would be 20.1%.", "Without the coupling, by the same functional and shift, absorption would reach 1 per μm at 3.13 eV, which is 0.20 eV above its band gap of 2.93 eV; the spread between polarisations would be 0.23 eV; the index at 589 nm would be 2.49; the Abbe number would be 8.8; a film's efficiency would be 3.0%."]}, "run_times": {"this_property": ["r²SCAN single point, 2 runs (7 atoms): 13 s (32 k-points) and 23 s (128 k-points) on 4 vCPUs (Intel Xeon).", "r²SCAN single point with band energies, 2 runs (7 atoms, 32 k-points): 20 s (bands at 42 k-points) and 36 s (bands at 79 k-points) on 4 vCPUs (Intel Xeon).", "HSE06 single point with band energies (7 atoms, 45 k-points, bands at 8 k-points): 41 s on 16 vCPUs (Intel Xeon).", "r²SCAN+SOC single point with band energies (7 atoms, 32 k-points, with a search for the band edges over many further k-points): 3.8 min on 16 vCPUs (Intel Xeon).", "r²SCAN+SOC single point with independent-particle optics (7 atoms, 105 k-points, 2,835-point k-mesh for the optics, 96 empty bands): 29 min on 32 vCPUs (Intel Xeon).", "r²SCAN single point with independent-particle optics (7 atoms, 105 k-points, 2,835-point k-mesh for the optics, 48 empty bands): 3.4 min on 16 vCPUs (Intel Xeon).", "r²SCAN single point with independent-particle optics (7 atoms, 54 k-points, 48 empty bands, k·p interpolation between the k-points): 2.7 min on 4 vCPUs (Intel Xeon).", "Together these used 18 vCPU-hours."]}}